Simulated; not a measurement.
{"formula": "Cs2AgSrF6", "space_group": "I4/mmm", "property": "effective masses", "method": {"name": "r²SCAN without spin–orbit coupling or phonons, as the bare bands' conductivity masses, averaged over each edge's carriers at 300 K", "program": "The DFT code and BoltzTraP2 26.3.1"}, "notes": ["A carrier's mass is the harmonic mean over directions.", "The distance to the next band is the least at one k-point, among the states within 0.1 eV of the edge.", "The moments are held in their order, which a real crystal may have lost at 300 K. Another order, even of nearly the same energy, can halve or double a heavy mass.", "Values are capped at 50 mₑ. A heavier mass is only rough, and the interpolation's noise can make it far too light.", "The remaining notes are on the crystal's structure and ground state.", "r²SCAN can choose the wrong magnetic order, or give one to a crystal that really has none."], "caution": "Some of these results are doubtful; see the notes after them.", "structure": {"cell": {"a": 6.616, "c": 8.928}, "sites": [["Cs", "4d", 0, 0.5, 0.25], ["Ag", "2a", 0, 0, 0], ["Sr", "2b", 0, 0, 0.5], ["F", "4e", 0, 0, 0.2316], ["F", "8h", 0.247, 0.247, 0]], "relaxed_in": "r²SCAN", "starting_structure": "a calculated one from the Alexandria database"}, "values": {"electron_mass_mₑ": "over 50", "electron_masses_by_direction_mₑ": {"in the ab plane": "over 50", "along c": "over 50"}, "electron_density_of_states_mass_mₑ": 28, "effective_density_of_conduction_states_at_300_K_per_cm3": 3.7e+21, "distance_to_the_next_conduction_band_of_its_spin_eV": 4.17, "hole_mass_mₑ": 14, "hole_masses_by_direction_mₑ": {"in the ab plane": 9.3, "along c": "over 50"}, "hole_density_of_states_mass_mₑ": 15, "effective_density_of_valence_states_at_300_K_per_cm3": 1.5e+21, "distance_to_the_next_valence_band_of_its_spin_eV": 0.37}, "ground_state": {"method": "r²SCAN", "program": "dft", "energy_above_hull_meV_per_atom": 57, "magnetic_order": "antiferromagnetic"}, "notes_on_the_results": {"notes": ["Electrons: 380 mₑ in the ab plane and 210 along c, with a harmonic mean of 300. Their density-of-states mass, with all bands and valleys, is 28.0 mₑ. At the edge's own wavevector, the next band of its spin lies 5.18 eV higher. Among the states within 0.1 eV of the edge, that vertical distance falls to about 4.17 eV.", "Holes: 9.34 mₑ in the ab plane and over 950 along c, with a harmonic mean of 13.9. Their density-of-states mass, with all bands and valleys, is 15.4 mₑ. At the edge's own wavevector, the next band of its spin lies 0.49 eV lower. Among the states within 0.1 eV of the edge, that vertical distance falls to about 0.37 eV.", "The gap of these bands, 0.86 eV, is well under HSE06's, 2.63, so their edges may be other states than the real ones, or have other shapes.", "The magnetic cell is twice as large as the crystal's primitive cell. That folds the bands, so the next band can be the same one, brought from another wavevector.", "A check of the slopes at some points suggests that the interpolation makes the holes about 12% too heavy.", "The remaining notes are on the crystal's structure and ground state.", "Without a U, the gap in r²SCAN of a compound with moments on an open d shell can be several times too narrow."], "on_the_method": {"known_error": "We have no test on magnets or on bands as narrow as its electrons' and holes', whose masses depend strongly on the functional, and whose real carriers often hop as small polarons."}}, "run_times": {"this_property": ["r²SCAN single point with band energies, 5 runs (20 atoms, 108 k-points, spin-polarised): from 14 s (bands at 2 k-points) to 1.7 min (bands at 320 k-points) on 16 vCPUs (Intel Xeon), summing to 4.7 min.", "BoltzTraP2, band interpolation and Boltzmann transport (20 atoms, 6 bands, 97 irreducible k-points): 3 s on 4 vCPUs (AMD EPYC).", "Together these used 75 vCPU-minutes."]}}